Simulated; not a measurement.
{"formula": "CaLaZn4", "space_group": "Imm2", "property": "relaxed structure and formation energy", "method": {"name": "r²SCAN", "program": "dft", "known_error": "On alloys and other crystals with few anions or none in our tests, it missed measured formation enthalpies by 0.05 eV per atom and volumes by 1.5% on average. Its competing phases and elements may have used one too. Put on one zero, their energies agreed within 0.13 meV per atom in nine of ten, but about one magnetic run in fifty ended in another state."}, "notes": ["A learned potential took the relaxation's first steps, and DFT finished it. No distortion of lower symmetry was looked for, except any that an order of spins or orbitals brings, so the crystal may be unstable against one.", "The hull is built from a list of measured and predicted phases of these elements, in the same method. Most of those were relaxed by a learned potential and then loosely by DFT, which in a few left the potential's cell as it was.", "The states at the Fermi level are averaged over about 0.1 eV.", "A label such as Zn1 counts that element's sites, in the structure's order.", "The formation energy is relative to fcc Ca, double hcp La and hcp Zn.", "Our list of phases has no other structure of this formula, so none was compared."], "values": {"formation_energy_eV_per_atom": -0.359, "energy_above_hull_meV_per_atom": 0, "cohesive_energy_eV_per_atom": 2.34, "band_gap_eV": 0.0, "states_at_fermi_level_per_eV_per_atom": 0.76, "unenhanced_sommerfeld_coefficient_mJ_per_K2_per_mol_of_atoms": 1.78, "density_g_per_cm3": 5.65, "volume_Å3_per_atom": 21.57, "magnetic_order": "none", "dimensions_of_bonding": 3, "is_polar": true, "nearest_neighbours_Å": {"Zn–Zn": 2.62, "Ca–Zn": 3.12, "La–Zn": 3.14}, "neighbours": {"Ca": "12 Zn at 3.12 to 3.40 Å and 4 La (2 at 3.78 and 2 at 3.91 Å)", "La": "12 Zn at 3.14 to 3.34 Å and 4 Ca (2 at 3.78 and 2 at 3.91 Å)", "Zn1": "4 Zn (1 at 2.62, 2 at 2.63 and 1 at 2.84 Å), 3 Ca (1 at 3.13 and 2 at 3.40 Å) and 3 La (2 at 3.14 and 1 at 3.18 Å)", "Zn2": "4 Zn (1 at 2.62, 2 at 2.63 and 1 at 2.95 Å), 3 Ca (2 at 3.12 and 1 at 3.20 Å) and 3 La (1 at 3.23 and 2 at 3.34 Å)"}, "lowest_mixture_of_other_formulas": [{"formula": "CaZn2", "space_group": "Imma", "share_of_atoms": 0.5, "formation_energy_eV_per_atom": -0.318, "structure_is_from": "the Materials Project"}, {"formula": "LaZn2", "space_group": "Imma", "share_of_atoms": 0.5, "formation_energy_eV_per_atom": -0.4, "structure_is_from": "the Materials Project"}], "energy_above_that_mixture_meV_per_atom": -1}, "structure": {"cell": {"a": 4.599, "b": 7.463, "c": 7.543}, "sites": [["Ca", "2a", 0, 0, 0], ["La", "2b", 0, 0.5, 0.081], ["Zn", "4d", 0, 0.1906, 0.3701], ["Zn", "4d", 0, 0.3021, 0.6999]], "relaxed_in": "r²SCAN", "before_relaxation": {"source": "a calculated one from the Open Quantum Materials Database", "space_group": "Imm2", "cell": {"a": 4.605, "b": 7.366, "c": 7.648}, "sites": [["Ca", "2a", 0, 0, 0], ["La", "2b", 0, 0.5, 0.0797], ["Zn", "4d", 0, 0.1916, 0.3686], ["Zn", "4d", 0, 0.2987, 0.6992]]}}, "notes_on_the_results": {"notes": ["The relaxed crystal is itself among the listed phases, one from OQMD.", "No lower state came from starting with parallel spins."]}, "run_times": {"relaxation_and_ground_state": ["The learned potential PET-MAD, first guess at the structure, which DFT may not use (6 atoms): 14 s on 4 vCPUs (Intel Xeon).", "r²SCAN single point, 5 runs (6 atoms): from 8 s (256 k-points, light settings) to 16 s (768 k-points) on 4 vCPUs (AMD EPYC), summing to 62 s.", "r²SCAN relaxation (6 atoms, 320 k-points, 6 steps): 18 s on 4 vCPUs (AMD EPYC).", "r²SCAN single point with band energies (6 atoms, 360 k-points, bands at 317 k-points): 18 s on 16 vCPUs (AMD EPYC).", "Together these used 11 vCPU-minutes."]}}